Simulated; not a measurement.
{"formula": "NaLuS2", "space_group": "R-3m", "property": "point defect", "of": {"defect": "N on S's site"}, "method": {"name": "r²SCAN supercell at one k-point, searched from several starting structures in PBEsol, corrected for its size, and set against HSE06's band edges", "program": "VASP 6.6.1, with our DFT code for the band edges and the permittivity, and pydefect 0.10.1 for the correction", "known_error": "Twenty-four acceptors' levels were 0.26 eV from measured ones on average, and mostly too deep, and localised holes were up to 0.8 eV too deep; formation energies were 0.5 eV off for Schottky and Frenkel pairs, nearly all in halides, and a like calculation of neutral oxygen vacancies was 0.8 eV off."}, "notes": ["Charges from +3 to −1 were calculated, in a supercell of 48 atoms whose images lie 10.4 Å apart. There, at one mean-value k-point, away from Γ, VASP relaxed 18 defect structures with PBEsol, and then, with r²SCAN, the best at each charge that the defect held. A relaxation stops, often at its first step in the second functional, once it is predicted to gain under 4 meV more in the first or 8 meV in the second, and that gain is counted. One that runs out of steps may have up to 50 meV left. The size correction (after Kumagai and Oba) uses a static permittivity of 8.2 to 14.1 by axis.", "The remaining notes are on the crystal's structure and ground state.", "The gap in r²SCAN is typically 20 to 30% too narrow, by our tests."], "caution": "Some of these results are doubtful; see the notes after them.", "structure": {"cell": {"a": 3.886, "c": 19.825}, "sites": [["Na", "3a", 0, 0, 0], ["Lu", "3b", 0, 0, 0.5], ["S", "6c", 0, 0, 0.2414]], "relaxed_in": "r²SCAN", "starting_structure": "a measured one from the Crystallography Open Database"}, "values": {"host_band_gap_eV": 3.28, "stable_charges": null, "transition_levels": [{"charges": "+2/+1", "above_valence_band_eV": null, "below_conduction_band_eV": null}, {"charges": "+1/0", "above_valence_band_eV": null, "below_conduction_band_eV": null}, {"charges": "0/-1", "above_valence_band_eV": 0.77, "below_conduction_band_eV": 2.51, "kind": "hole localised at the defect"}], "formation_energy_with_fermi_level_at_valence_band_top_eV": {"+2": 1.19, "+1": null, "0": 2.3, "-1": 3.07}, "formation_energy_with_fermi_level_in_mid_gap_eV": 1.43, "growth_for_these_energies": {"favours_the_defect": "most", "chemical_potentials_from_elements_at_0_K_eV": {"N": -1.03, "S": -2.27}, "in_equilibrium_with": ["N₂ gas at 1000 K and 1 bar", "solid Na₂S from the Materials Project", "solid LuN from the Materials Project"]}, "unpaired_electrons": {"+2": 1, "+1": 0, "0": 1, "-1": 0}, "capture_of_a_carrier": {"charge_before": 0, "captures": "electron", "zero_phonon_line_eV": 2.51, "relaxation_energy_eV": 0.67, "mean_phonon_energy_meV": 26, "huang_rhys_factor": 25.5, "classical_barrier_to_nonradiative_capture_eV": 1.25, "emission_peak_if_radiative_eV": 1.84, "emission_width_at_300_K_eV": 0.46}}, "ground_state": {"method": "r²SCAN", "program": "our DFT code", "energy_above_hull_meV_per_atom": 0, "magnetic_order": "none"}, "notes_on_the_results": {"notes": ["Aligned by the mean electrostatic potential, HSE06's valence-band top lies 0.40 eV below r²SCAN's, and its conduction-band bottom 0.20 eV above r²SCAN's, whose gap is 2.68 eV with the supercell's settings. Unless it is said below, a deep level stays put while those edges move, so its depth changes by that edge's shift.", "At the level (0/−1) the hole is localised on a single N (one with 3 Lu neighbours). Its energy is taken from the orbital that it empties, in the distorted cell with that orbital filled, since r²SCAN would spread it out, and moves with the valence-band top from r²SCAN to HSE06.", "At a charge of −1, it has 3 Lu at 2.17 Å, where S had 3 Lu at 2.69 Å and 3 Na at 2.89 Å (of which 3 Na are now 3.20 to 3.25 Å away), and lies 0.5 Å off the site. At a charge of +2, with one unpaired electron and 69% of the atoms' spin on one N, it has 1 S at 1.73 Å and 2 Lu at 2.22 Å, where S had 3 Lu at 2.69 Å and 3 Na at 2.89 Å (of which 3 Na are now 3.60 to 4.62 Å away and 1 Lu is now 3.48 Å away), and lies 1.8 Å off the site. At a charge of 0 the defect has the localised hole. 56% of its orbital is on one N, with 24% in all on three Lu nearby. The N's 3 bonds to Lu, of 2.17 Å, lengthen by 0.10 Å.", "At a charge of +1 it or the atoms near it can rearrange, but the best such structure that was found misses being stable by 0.15 eV where it comes nearest: it has 1 S at 1.86 Å and 3 Lu at 2.22 to 2.56 Å, where S had 3 Lu at 2.69 Å and 3 Na at 2.89 Å (of which 3 Na are now 3.63 to 4.28 Å away), and lies 1.4 Å off the site.", "At a charge of 0 the defect can capture an electron from the conduction-band bottom, which frees 2.51 eV. The atoms then move, by 3.1 amu^½ Å in mass-weighted distance, and give 0.67 eV to phonons, so the emission peaks at 1.84 eV. Of that relaxation, 0.24 eV is the correction for the cell's size, mostly for the ions' polarisation beyond it. The motion and its forces are only those within the cell. By the forces that set off that motion, the phonons' mean energy is 26 meV, and so the Huang–Rhys factor is 26. That makes the band 0.31 eV wide at half its height in the cold, and 0.46 eV at 300 K. The two states' parabolas cross 1.3 eV up, which is the classical barrier to capture without light. Any error in HSE06's gap passes into these energies. Stiff modes rule the phonons' mean energy, so the Huang–Rhys factor is a lower bound. In our tests in GaN, this method's emission peaks were 0.15 to 0.9 eV too low.", "The closed shell at a charge of +1 came out unstable beside a stable open one, from whose structure it wasn't started. So a lower form or spin of it may have been missed, and its energy and levels aren't settled.", "These numbers aren't settled, and are only for information. The charges that came out stable are +2, 0 and −1. With the Fermi level at the valence-band top, the formation energy came out at 1.89 eV at a charge of +1. Counted from the valence-band top, the runs put the level (+2/0) at 0.56 eV.", "N₂ is taken as no richer than at 1000 K and 1 bar, and all else is at 0 K. With the Fermi level less than 0.21 eV below the conduction-band bottom its energy is below zero, so it would form until it had pushed the Fermi level back.", "Only the nearest neighbours are listed, so longer bonds may be left out. HSE06 often makes so wide a gap too narrow, by a few tenths of an eV or, in the widest, by over 2 eV, so levels may lie further from one edge or both than is given, and one just inside the true gap may be missed. The edges' error also passes into the formation energies of charged states, and of those with a shallow or localised carrier."]}, "run_times": {"this_property": ["Our DFT code, r²SCAN single point (4 atoms, 108 k-points): 4 s on 4 vCPUs (Intel Xeon).", "Our DFT code, HSE06 single point (4 atoms, 108 k-points): 8 s on 16 vCPUs (AMD EPYC).", "Our DFT code, r²SCAN single point with band energies (4 atoms, 256 k-points, bands at 4 k-points): 8 s on 4 vCPUs (Intel Xeon).", "Our DFT code, r²SCAN DFPT Γ-point phonons, permittivity and Born charges with their ground state (4 atoms, 108 k-points, further k-points of its own for the field's response): 42 s on 4 vCPUs (Intel Xeon).", "pydefect, finite-size charge corrections, 25 runs: 2 to 4 s each on 4 vCPUs, summing to 74 s.", "Its runs, timed or not, include those on the perfect crystal, and any on an element, but not those behind its hull of competing phases."]}}